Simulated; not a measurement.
{"material": "amorphous Al₅₂Hf₄₈ oxide", "family": "optical oxide films and glasses", "design": {"base": "Al", "second": "Hf", "second_percent": 48, "third": null, "third_percent": 0, "fourth": null, "fourth_percent": 0}, "nominal_atomic_percent": {"Al": 18.98, "Hf": 17.52, "O": 63.5}, "method": "The learned potential PET-MAD-S 1.6 cooled 6 melts of about 100 atoms (starting temperature 4000 to 4400 K) at 88 to 97 K/ps, with its pressure corrected to DFT's, to 45% of their starting temperature, and then to 300 K in a few ps. r²SCAN+rVV10 then relaxed each glass's atoms and volume at 0 K. Springs kept the hot anions from pairing. So fast a quench leaves more disorder than a real glass has, and the composition may really crystallise or unmix. VASP then calculated the cells in r²SCAN+rVV10 at one k-point, without spin. A cell counts as relaxed if no force is over 0.15 eV/Å. A learned potential proposes how the ions follow a strain or a field, and directions in which it slides are pinned. That can leave one cell's modulus a fifth too high. The moduli are Voigt's averages, an upper bound. Neighbours are counted within 1.32 times the cation's usual distance to its three nearest anions, and their means are over the cations. The mean bond length averages each kind of bond's median. The formation energy is from the elements' crystals and molecules, whose runs had their own cutoff and k-meshes, with no correction. The electrons' responses are plain r²SCAN's. The spectrum is of independent electrons on a finer mesh, with the empty bands raised by HSE06's shift. Tauc's line is fitted where α is 30,000 to 200,000 per cm, and no gap is given where it ends well below the cells' lowest transitions. The index is at 633 nm, from ε∞ in a finite field, with that spectrum's dispersion.", "check_against_measurements": {"summary": "Against measurements on dense films and bulk glasses of oxides and oxynitrides, this method's mean error, and its root-mean-square error in a change, were: density 1% low and 5% (45 cases); Young's modulus 18% low and 21% (29 cases); index 1% high and 3% (34 cases); dielectric constant κ 3% low and 37% (76 cases); Tauc gap 13% low and 23% (31 cases, and 1 with no value). Over amorphous materials of all sorts, they were 1% high and 2% for 50 bond lengths, and 1% high and 13% for 53 coordination numbers. No formation energy or thermal conductivity was compared.", "properties": {"density": {"bar": "met", "least_change_taken_as_resolved": "12%"}, "Young's modulus": {"bar": "missed, with an error in a change of 21% (23% among films), against a bar of 11% and 64% for predicting no change", "least_change_taken_as_resolved": "26%"}, "refractive index": {"bar": "missed, with an error in a change of 4.1% among films, against a bar of 3.5% and 19% for predicting no change", "least_change_taken_as_resolved": "7%"}, "dielectric constant κ": {"bar": "missed, with an error in a change of 37% (45% among films), against a bar of 15% and 90% for predicting no change", "least_change_taken_as_resolved": "57%"}, "Tauc gap": {"bar": "missed, with an error in a change of 23%, against a bar of 9% and 39% for predicting no change", "least_change_taken_as_resolved": "26%"}, "mean bond length": {"bar": "missed, with an error in a change of 2.7% among films, against a bar of 2% and 22% for predicting no change", "least_change_taken_as_resolved": "4%"}, "mean coordination number": {"bar": "missed, with an error in a change of 13% (15% among films), against a bar of 10% and 69% for predicting no change", "least_change_taken_as_resolved": "17%"}}}, "density_g_per_cm3": {"mean": 6.742, "standard_error": 0.096, "cells": 6}, "youngs_modulus_gpa": {"mean": 159.952, "standard_error": 7.177, "cells": 6}, "refractive_index": {"mean": 1.904, "standard_error": 0.015, "cells": 4}, "static_dielectric_constant": {"mean": 13.044, "standard_error": 0.659, "cells": 4}, "tauc_gap_ev": {"mean": 5.751, "standard_error": 0.097, "cells": 4}, "mean_coordination": {"mean": 5.511, "standard_error": 0.093, "cells": 6}, "mean_bond_length_angstrom": {"mean": 1.979, "standard_error": 0.006, "cells": 6}, "formation_energy_ev_per_atom": {"mean": -3.48, "standard_error": 0.004, "cells": 6}, "reuss_lower_bound_on_youngs_modulus_gpa": 145.164, "neighbours": {"Al": {"O": {"number": 4.667, "median_distance_angstrom": 1.812}}, "Hf": {"O": {"number": 6.429, "median_distance_angstrom": 2.111}}, "O": {"Al": {"number": 1.396, "median_distance_angstrom": 1.812}, "Hf": {"number": 1.772, "median_distance_angstrom": 2.111}}}, "spectrum": {"note": "Near and below the gap it includes the defect states that so fast a quench leaves.", "photon_energy_ev": [4.8, 5.3, 5.8, 6.3, 6.8, 7.3, 7.8, 8.3, 8.8], "epsilon_2": [0.001, 0.008, 0.053, 0.288, 0.926, 1.944, 2.993, 3.486, 3.733]}, "notes_on_the_results": {"remarks": ["HSE06's highest filled and lowest empty levels at Γ, which may be a defect's, lie 4.79, 5.43, 5.32, 5.62 eV apart in the cells. It puts the six levels on each side of the gap 1.14 eV further apart, on average, than r²SCAN does.", "Tauc's line is fitted to the cells' mean r²SCAN spectrum of independent electrons, raised by that much, where α is 30,000 to 200,000 cm⁻¹. α first reaches 10,000 cm⁻¹ at 5.90 eV and 100,000 cm⁻¹ at 6.65 eV.", "The cells' own indices are 1.945, 1.877, 1.905, 1.887, and those cells' mean density is 6.694 g/cm³."]}, "run_times": ["melt and quench on the learned potential PET-MAD-S 1.6, 6 runs (96 to 104 atoms): 3,528 to 4,464 s each on 4 vCPUs (Intel Xeon).", "r²SCAN+rVV10 relaxation in VASP, 6 runs (96 to 104 atoms): 186 to 567 s each on 16 vCPUs (AMD EPYC, Intel Xeon).", "r²SCAN response to a field in VASP, 4 runs (96 to 104 atoms): 713 to 1,488 s each on 16 vCPUs (AMD EPYC, Intel Xeon).", "r²SCAN+rVV10 force constants in VASP, 4 runs (96 to 104 atoms): 436 to 509 s each on 16 vCPUs (Intel Xeon).", "r²SCAN+rVV10 elastic constants in VASP, 6 runs (96 to 104 atoms): 634 to 1,159 s each on 16 vCPUs (AMD EPYC, Intel Xeon).", "HSE06 levels in VASP, 4 runs (96 to 104 atoms): 112 to 188 s each on 16 vCPUs (AMD EPYC, Intel Xeon).", "r²SCAN optical spectrum in VASP, 4 runs (96 to 104 atoms): 431 to 825 s each on 16 vCPUs (AMD EPYC, Intel Xeon)."]}